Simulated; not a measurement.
{"formula": "KGaH4", "space_group": "Pnma", "property": "point defect", "of": {"defect": "Sn on Ga's site"}, "method": {"name": "r²SCAN supercell at one k-point, searched from several starting structures in PBEsol, corrected for its size, and set against HSE06's band edges", "program": "VASP 6.6.1, with our DFT code for the band edges and the permittivity, and pydefect 0.10.1 for the correction"}, "notes": ["Charges from +1 to −1 were calculated, in a supercell of 96 atoms whose images lie 11.5 Å apart. There, at one mean-value k-point, away from Γ, VASP relaxed ten defect structures with PBEsol, and then, with r²SCAN, the best at each charge that the defect held. A relaxation stops, often at its first step in the second functional, once it is predicted to gain under 4 meV more in the first or 8 meV in the second, and that gain is counted. One that runs out of steps may have up to 50 meV left. The size correction (after Kumagai and Oba) uses a static permittivity of 6.0 to 8.2 by axis.", "The remaining notes are on the crystal's structure and ground state.", "The gap in r²SCAN is typically 20 to 30% too narrow, by our tests."], "caution": "Some of these results are doubtful; see the notes after them.", "values": {"host_band_gap_eV": 6.24, "stable_charges": [1, -1], "further_charges_may_be_stable": true, "transition_levels": [{"charges": "+1/-1", "above_valence_band_eV": 4.0, "below_conduction_band_eV": 2.24}], "formation_energy_with_fermi_level_at_valence_band_top_eV": {"+1": -1.84, "0": 2.2, "-1": 6.15}, "formation_energy_with_fermi_level_in_mid_gap_eV": 1.28, "growth_for_these_energies": {"chemical_potentials_from_elements_at_0_K_eV": {"Sn": -0.06, "Ga": -0.23}, "in_equilibrium_with": ["solid KGaH₂ (structure by analogy)", "solid KSn from the Materials Project"]}, "capture_of_a_carrier": {"charge_before": -1, "captures": "hole", "zero_phonon_line_eV": 3.95, "relaxation_energy_eV": 1.11, "mean_phonon_energy_meV": 84, "huang_rhys_factor": null, "classical_barrier_to_nonradiative_capture_eV": 1.83, "emission_peak_if_radiative_eV": 2.84, "emission_width_at_300_K_eV": 0.75}}, "structure": {"cell": {"a": 8.944, "b": 5.511, "c": 7.213}, "sites": [["K", "4c", 0.1793, 0.25, 0.1651], ["Ga", "4c", 0.0668, 0.25, 0.6905], ["H", "4c", 0.1998, 0.25, 0.546], ["H", "4c", 0.4078, 0.25, 0.904], ["H", "8d", 0.0835, 0.0175, 0.8198]], "relaxed_in": "r²SCAN", "starting_structure": "a measured one, of the deuterated compound, from the Crystallography Open Database"}, "ground_state": {"method": "r²SCAN", "program": "our DFT code", "energy_above_hull_meV_per_atom": 0, "magnetic_order": "none"}, "notes_on_the_results": {"notes": ["Aligned by the mean electrostatic potential, HSE06's valence-band top lies 0.43 eV below r²SCAN's, and its conduction-band bottom 0.26 eV above r²SCAN's, whose gap is 5.54 eV with the supercell's settings. Unless it is said below, a deep level stays put while those edges move, so its depth changes by that edge's shift.", "The level (+1/−1) takes more than one electron at once, but there the charge 0 lies 0.04 eV higher, so near that a negative U isn't shown.", "At a charge of +1, it has 4 H at 1.72 Å, where Ga had 4 H at 1.59 Å. At a charge of −1, it has 4 H at 1.80 to 2.14 Å, where Ga had 4 H at 1.59 Å, and lies 0.5 Å off the site, and one H atom has moved 1.2 Å off its site.", "By these energies the crystal can't form from H₂ at 1000 K and 1 bar (−0.71 eV for H), so the growth that needs the least of that gas is taken, whether or not it is the best.", "At a charge of −1 the defect can capture a hole from the valence-band top, which frees 3.95 eV. The atoms then move, by 4.1 amu^½ Å in mass-weighted distance, and give 1.11 eV to phonons, so the emission peaks at 2.84 eV. Of that relaxation, 0.38 eV is the correction for the cell's size, mostly for the ions' polarisation beyond it. The motion and its forces are only those within the cell. By the forces that set off that motion, the phonons' mean energy is 84 meV, and so the Huang–Rhys factor is 13. That makes the band 0.72 eV wide at half its height in the cold, and 0.75 eV at 300 K. The two states' parabolas cross 1.8 eV up, which is the classical barrier to capture without light. Any error in HSE06's gap passes into these energies. This capture is at the level (0/−1), 3.95 eV above the valence-band top and 2.29 eV below the conduction-band bottom. That isn't among the levels above, since the state at a charge of 0 misses being stable by 0.04 eV where it comes nearest. In that state, with one unpaired electron and 82% of the atoms' spin on one Sn and two H, it has 4 H at 1.77 to 1.89 Å, where Ga had 4 H at 1.59 Å, and lies 0.4 Å off the site, and one H atom has moved 0.9 Å off its site. Stiff modes rule the phonons' mean energy, and far softer ones the atoms' motion, so that Huang–Rhys factor can't be trusted. The hole is taken from its band's edge, though by this method it first traps itself in this crystal, by 1.75 eV, which would lower the zero-phonon line by as much. In our tests in GaN, this method's emission peaks were 0.15 to 0.9 eV too low.", "With the Fermi level less than 1.84 eV above the valence-band top, or less than 0.09 eV below the conduction-band bottom, its energy is below zero, so it would form until it had pushed the Fermi level back.", "Only the nearest neighbours are listed, so longer bonds may be left out. HSE06 often makes so wide a gap too narrow, by a few tenths of an eV or, in the widest, by over 2 eV, so levels may lie further from one edge or both than is given, and one just inside the true gap may be missed. The edges' error also passes into the formation energies of charged states, and of those with a shallow or localised carrier.", "The remaining notes are on the crystal's structure and ground state.", "An estimate puts this formula's other structure higher. It rests on a stored DFT result in ABINIT's r²SCAN, shifted by a fit to the scale of our DFT code's r²SCAN. Only the shift depends on a structure that a learned potential relaxed."], "on_the_method": {"known_error": "Twenty donors' levels were 0.15 eV from measured ones on average, but the seven deeper than 0.1 eV were 0.4 off and the worst 1.4; formation energies were 0.5 eV off for Schottky and Frenkel pairs, nearly all in halides, and a like calculation of neutral oxygen vacancies was 0.8 eV off."}}, "run_times": {"this_property": ["Our DFT code, r²SCAN single point (24 atoms, 36 k-points): 10 s on 4 vCPUs (AMD EPYC).", "Our DFT code, HSE06 single point with band energies (24 atoms, 16 k-points, bands at 5 k-points): 77 s on 16 vCPUs (AMD EPYC).", "Our DFT code, r²SCAN single point with band energies (24 atoms, 64 k-points, bands at 4 k-points): 13 s on 4 vCPUs (AMD EPYC).", "Our DFT code, r²SCAN DFPT Γ-point phonons, permittivity and Born charges with their ground state (24 atoms, 36 k-points, further k-points of its own for the field's response): 31 s on 16 vCPUs (AMD EPYC).", "pydefect, finite-size charge corrections, 10 runs: 2 to 3 s each on 4 vCPUs, summing to 21 s.", "Its runs, timed or not, include those on the perfect crystal, and any on an element, but not those behind its hull of competing phases."]}}